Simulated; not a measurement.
{"material": "Pm-3n Cr₃Si(111) on Fm-3m ThN(111)", "family": "joints between two conductors", "design": {"substrate": "ThN", "film": "Cr3Si", "fit": 1}, "method": "One abrupt interface between two stoichiometric slabs in vacuum, at 0 K, with the film strained to the substrate. Indices are on the axes of each space group's standard setting. Each crystal was relaxed beforehand in r²SCAN+rVV10 in VASP. The learned potential PET-MAD ranked its faces and endings, and with D3 chose the arrangement, and but for magnetic metals and some other magnets set the film's thinning and inner displacements and each slab's far face, which DFT holds as they are. r²SCAN+rVV10 in our DFT code (PAW, 480 eV, dipole correction) relaxed up to 6 Å on each side of the interface, and the same atoms of each slab alone, for up to three pairs of endings. The values are those of the pair with the highest work of separation less the cost of its two cuts, which is the potential's less what the bare slabs gain in DFT.", "check_against_measurements": {"summary": "The works were compared with published values for 30 pairs. The 6 pairs of solid elements, whose values rest on estimated surface energies, were 0.27 J/m² off (root mean square), but the 24 of a metal on a carbide, nitride or boride, mostly measured as liquid drops and then raised by 28% (the median by which the solid metals' calculated surface energies exceed their liquids' measured surface tensions), were 1.3 J/m² too high on average, and their differences hardly beat predicting none (1.15 against 1.26 J/m²). The work functions of 41 faces, nearly all of elements, were 0.31 eV off, and 0.11 eV too low on average. Works between other compounds, and the distance, are unchecked. About a fifth of the library was added after this comparison: most of its magnets, ordered alloys and semimetals, every crystal of over 24 atoms, and those with Pr, Nd or a noble gas.", "properties": {"work of separation": {"bar": "missed, with an error in a change of 1.18 J/m², against a bar of 0.45 and 1.44 for predicting no change", "least_change_taken_as_resolved": "1.45 J/m²"}, "contact potential": {"bar": "missed, with an error in a change of 0.41 eV, against a bar of 0.30 and 0.82 for predicting no change", "least_change_taken_as_resolved": "0.45 eV"}}}, "warnings": ["Nothing tests how far the two crystals would react in time, or whether this interface could be grown. Other faces, endings or oxygen contents can give very different values."], "substrate": {"formula": "ThN", "space_group": "Fm-3m", "lattice_lengths_A": [5.16, 5.16, 5.16], "face": "(111)", "cells_in_the_ending": 1, "outer_planes_before_relaxing": "Th, N at 1.5 Å, Th at 3.0 Å", "on_the_relaxed_bare_face": "each element's outermost atom lies at a depth of 0.0 Å for Th and 1.4 Å for N", "bare_work_function_eV": 3.72}, "film": {"formula": "Cr3Si", "space_group": "Pm-3n", "lattice_lengths_A": [4.466, 4.466, 4.466], "face": "(111)", "cells_in_the_ending": 1, "outer_planes_before_relaxing": "Si, Cr₃ at 0.6 Å, Si at 1.3 Å, Cr₃ at 1.9 Å", "on_the_relaxed_bare_face": "each element's outermost atom lies at a depth of 0.0 Å for Si and 0.7 Å for Cr", "note": "The lattice lengths are the unstrained crystal's, and the bare levels the strained film's.", "bare_work_function_eV": 4.63}, "fit": "1 cell of Cr₃Si(111) on 3 of ThN(111), with [10-1] along [1-21], in 34.6 Å² and 60 atoms; the film is strained by +0.1% and +0.1% in the plane and +0.1% along its normal", "values": {"work_of_separation_J_per_m2": 4.12, "shortest_distance_across_A": 2.86, "contact_potential_eV": 0.91}, "standard_errors": {}, "definitions": {"work_of_separation_J_per_m2": "The energy to part the interface into two relaxed slabs, with the film still strained.", "shortest_distance_across_A": "The shortest distance between an atom of the substrate and one of the film.", "contact_potential_eV": "The film's work function less the substrate's, on the bare faces that join."}, "search": ["the learned potential PET-MAD, with D3's dispersion, relaxed 64 placings of 4 pairs of endings, and has a work of separation of 4.16 J/m² for this one", "ThN ends, before relaxing and in one cell of its face, in Th, N at 1.5 Å, Th at 3.0 Å", "Cr₃Si ends, before relaxing and in one cell of its face, in Si, Cr₃ at 0.6 Å, Si at 1.3 Å, Cr₃ at 1.9 Å"], "other_endings": ["in the same DFT with Cr₃Si ending in Cr₃, Si at 0.6 Å, Cr₃ at 1.3 Å, Si at 1.9 Å, which ranks 0.19 J/m² behind: contact potential +0.45 eV and work of separation 3.93 J/m², with a bare work function of 4.16 eV for Cr₃Si and Cr–Th nearest across (its joined cell's furthest atom, of Cr, moved 0.17 Å)", "in the same DFT with ThN ending in N, Th at 1.5 Å, N at 3.0 Å and Cr₃Si ending in Cr₃, Si at 0.6 Å, Cr₃ at 1.3 Å, Si at 1.9 Å, which ranks 0.46 J/m² behind: contact potential −0.40 eV and work of separation 3.68 J/m², with a bare work function of 4.57 eV for ThN, a bare work function of 4.16 eV for Cr₃Si and Cr–N nearest across (its joined cell's furthest atom, of Th, moved 1.38 Å; less sure, for a rearranged joined cell and the start of a reaction or of mixing)"], "bonding": "shortest distance across 2.86 Å (Si–Th, the film's atom first); contacts within 1.17 times their covalent radii and 0.7 Å of both atoms' shortest: Si–Th 17.3 per nm² at 2.86–3.46 Å, Cr–Th 17.3 per nm² at 3.06–3.12 Å", "structure": {"cell_A": [[0.0, 6.32, 0.0], [-5.473, -3.16, 0.0], [0.0, 0.0, 35.84]], "symbols": "N Th N Th N Th N Th N Th N Th N Th N Th N Th N Th N Th N Th Cr Cr Cr Si Cr Cr Cr Si Cr Cr Cr Si Cr Cr Cr Si Cr Cr Cr Si Cr Cr Cr Si Cr Cr Cr Si Cr Cr Cr Si Cr Cr Cr Si", "substrate_atoms": 24, "positions_from_the_learned_potential_A": [[-1.83, 1.05, 6.83], [-3.65, 0.0, 7.6], [-3.65, 2.11, 9.47], [-1.83, 1.05, 10.72], [-3.65, 0.01, 12.18], [-3.65, 2.11, 13.71], [-1.77, 1.03, 15.07], [-3.69, 0.08, 16.61], [-3.65, -2.11, 6.83], [-0.0, 0.0, 7.6], [-0.0, 2.11, 9.47], [-3.65, -2.11, 10.72], [-5.47, 3.15, 12.18], [-0.0, 2.11, 13.68], [-3.66, -2.05, 15.07], [-5.39, 3.15, 16.61], [-0.01, 4.21, 6.83], [-1.83, 3.16, 7.6], [-1.82, -1.05, 9.47], [-0.0, 4.21, 10.72], [-1.84, 3.16, 12.18], [-1.83, -1.05, 13.74], [-0.05, 4.17, 15.07], [-1.88, 3.08, 16.61], [-4.96, 1.33, 29.0], [-3.67, 3.62, 29.01], [-2.33, 1.36, 29.0], [-0.01, 2.1, 28.54], [-0.4, 5.95, 27.96], [-1.95, 3.68, 27.97], [-3.14, -0.16, 27.97], [-3.65, 2.1, 27.11], [-1.36, 1.33, 26.6], [-5.47, 0.5, 26.6], [-4.13, -1.84, 26.6], [-1.83, 5.26, 25.98], [-2.26, 2.9, 25.31], [-3.66, 0.5, 25.31], [-5.03, 2.91, 25.31], [-0.0, 2.1, 24.66], [-3.2, 4.47, 24.03], [-1.83, 0.52, 24.03], [-0.46, 4.47, 24.03], [-3.65, 2.11, 23.4], [-4.1, -0.26, 22.75], [-0.0, 0.51, 22.75], [-1.38, 2.9, 22.75], [-1.83, 5.26, 22.08], [-4.98, 1.32, 21.45], [-3.66, 3.65, 21.45], [-2.31, 1.34, 21.45], [-0.0, 2.11, 20.9], [-0.43, -0.22, 20.16], [-1.8, 3.63, 20.16], [-3.25, -0.26, 20.16], [-3.65, 2.11, 19.33], [-1.33, 1.35, 18.97], [-5.47, 0.46, 18.97], [-4.17, -1.82, 18.97], [-1.83, -1.05, 18.46]], "relaxed_positions_A": [[-1.83, 1.05, 6.83], [-3.65, 0.0, 7.6], [-3.65, 2.11, 9.47], [-1.83, 1.05, 10.72], [-3.64, 0.01, 12.17], [-3.65, 2.11, 13.73], [-1.77, 1.04, 15.17], [-3.67, 0.05, 16.68], [-3.65, -2.11, 6.83], [-0.0, 0.0, 7.6], [-0.0, 2.11, 9.47], [-3.65, -2.11, 10.72], [-5.47, 3.15, 12.17], [-0.0, 2.11, 13.72], [-3.67, -2.05, 15.17], [-5.42, 3.15, 16.68], [-0.01, 4.21, 6.83], [-1.83, 3.16, 7.6], [-1.82, -1.05, 9.47], [-0.0, 4.21, 10.72], [-1.84, 3.16, 12.17], [-1.82, -1.05, 13.74], [-0.04, 4.17, 15.17], [-1.86, 3.12, 16.68], [-4.96, 1.33, 29.18], [-3.67, 3.62, 29.18], [-2.33, 1.37, 29.18], [-0.01, 2.11, 28.72], [-0.4, 5.95, 28.14], [-1.95, 3.68, 28.15], [-3.14, -0.16, 28.15], [-3.65, 2.11, 27.28], [-1.36, 1.34, 26.77], [-5.47, 0.5, 26.77], [-4.13, -1.84, 26.78], [-1.83, 5.27, 26.16], [-2.26, 2.9, 25.48], [-3.66, 0.5, 25.48], [-5.03, 2.92, 25.48], [-0.0, 2.11, 24.83], [-3.2, 4.48, 24.21], [-1.83, 0.53, 24.21], [-0.46, 4.48, 24.21], [-3.65, 2.11, 23.57], [-4.1, -0.26, 22.92], [0.0, 0.52, 22.92], [-1.38, 2.9, 22.92], [-1.83, 5.27, 22.22], [-4.97, 1.32, 21.61], [-3.67, 3.65, 21.61], [-2.31, 1.35, 21.61], [-0.0, 2.11, 21.06], [-0.43, -0.22, 20.3], [-1.8, 3.64, 20.3], [-3.25, -0.26, 20.3], [-3.65, 2.11, 19.46], [-1.33, 1.35, 19.13], [-5.47, 0.48, 19.13], [-4.16, -1.83, 19.13], [-1.83, -1.05, 18.58]], "largest_force_eV_per_A": 0.053}, "run_times": ["structure search with the learned potential PET-MAD and D3 (60 atoms): 178 s on 16 vCPUs (AMD EPYC).", "r²SCAN+rVV10 relaxation of a slab in our DFT code, 6 runs (24 to 60 atoms): 78 to 358 s each on 16 vCPUs (Intel Xeon).", "r²SCAN+rVV10 single point of a slab in our DFT code, 6 runs (24 to 60 atoms): 39 to 286 s each on 16 vCPUs (Intel Xeon).", "r²SCAN+rVV10 relaxation of a slab in our DFT code (60 atoms): 1,028 s on 16 vCPUs (Intel Xeon).", "r²SCAN+rVV10 single point of a slab in our DFT code (60 atoms): 781 s on 16 vCPUs (Intel Xeon)."]}